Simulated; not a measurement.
{"formula": "ScGaI4", "space_group": "C2/m", "property": "band gap", "method": {"name": "HSE06, without phonons or spin–orbit coupling, but for the values that name the coupling", "program": "dft", "known_error": "In our tests on 31 oxides and halides of Zn, Cd, Ga, In, Ge, Sn or Sb, HSE06's gap was nearly always narrower than the measured one, by 0.55 eV on average."}, "notes": ["The change that spin–orbit coupling makes to the gap is from HSE06 made self-consistent with it.", "Coordinates of k are in the reciprocal axes of the conventional cell."], "values": {"band_gap_eV": 1.17, "gap_type": "indirect, but nearly direct", "valence_top_at": "zone-boundary point k = (0, 0, 0.5)", "conduction_bottom_at": "Γ", "least_direct_gap_eV": 1.18, "least_direct_gap_at": "zone-boundary point k = (0, 0, 0.5)", "band_gap_with_spin_orbit_eV": 1.1, "least_direct_gap_with_spin_orbit_eV": 1.12}, "structure": {"cell": {"a": 15.279, "b": 4.228, "c": 7.828, "beta": 118.25}, "sites": [["Sc", "2a", 0, 0, 0], ["Ga", "2d", 0, 0.5, 0.5], ["I", "4i", 0.1241, 0, 0.8236], ["I", "4i", 0.3753, 0, 0.7334]], "relaxed_in": "r²SCAN+rVV10", "starting_structure": "a calculated one from the Alexandria database"}, "ground_state": {"method": "r²SCAN+rVV10", "program": "dft", "energy_above_hull_meV_per_atom": 60, "band_gap_eV": 0.59, "band_gap_with_spin_orbit_eV": 0.54, "magnetic_order": "none"}, "run_times": {"this_property": ["HSE06 single point with band energies, 2 runs (6 atoms): 14 s (30 k-points, bands at 1 k-point) and 29 s (80 k-points, bands at 3 k-points) on 16 vCPUs (Intel Xeon).", "HSE06+SOC single point with band energies (6 atoms, 30 k-points, bands at 1 k-point): 2.1 min on 16 vCPUs (Intel Xeon).", "Together these used 45 vCPU-minutes."]}}